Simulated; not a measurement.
{"formula": "Ba2AgSb", "space_group": "Fm-3m", "property": "point defect", "of": {"defect": "Sn on Sb's site"}, "method": {"name": "r²SCAN+rVV10 supercell at one k-point, searched from several starting structures in PBEsol, corrected for its size, and set against HSE06's band edges", "program": "VASP 6.6.1, with our DFT code for the band edges and the permittivity, and pydefect 0.10.1 for the correction", "known_error": "Twenty-four acceptors' levels were 0.26 eV from measured ones on average, and mostly too deep; formation energies were 0.5 eV off for Schottky and Frenkel pairs, nearly all in halides, and a like calculation of neutral oxygen vacancies was 0.8 eV off."}, "notes": ["Charges from +1 to −1 were calculated, in a supercell of 48 atoms whose images lie 11.7 Å apart. There, at one mean-value k-point, away from Γ, VASP relaxed eight defect structures with PBEsol, and then, with r²SCAN+rVV10, the best at each charge that the defect held. A relaxation stops, often at its first step in the second functional, once it is predicted to gain under 4 meV more in the first or 8 meV in the second, and that gain is counted. One that runs out of steps may have up to 50 meV left. The size correction (after Kumagai and Oba) uses a static permittivity of 34.", "Only the nearest neighbours are listed, so longer bonds may be left out."], "caution": "Some of these results are doubtful; see the notes after them.", "values": {"host_band_gap_eV": 0.48, "stable_charges": [0, -1], "transition_levels": [{"charges": "0/-1", "above_valence_band_eV": 0.0, "below_conduction_band_eV": 0.47, "kind": "shallow acceptor"}], "formation_energy_with_fermi_level_at_valence_band_top_eV": {"0": 0.42, "-1": 0.42}, "formation_energy_with_fermi_level_in_mid_gap_eV": 0.18, "growth_for_these_energies": {"favours_the_defect": "most", "chemical_potentials_from_elements_at_0_K_eV": {"Sn": -1.04, "Sb": -2.19}, "in_equilibrium_with": ["the phases into which the crystal would decompose, in its place", "solid BaAg₂ from the Materials Project", "solid Ba₅Sb₃ from the Materials Project", "solid Ba₃Sb₂ from our own calculations", "solid BaAgSn from OQMD"]}}, "structure": {"cell": {"a": 8.259}, "sites": [["Ba", "8c", 0.25, 0.25, 0.25], ["Ag", "4a", 0, 0, 0], ["Sb", "4b", 0.5, 0.5, 0.5]], "relaxed_in": "r²SCAN+rVV10", "starting_structure": "a calculated one from the Alexandria database"}, "ground_state": {"method": "r²SCAN+rVV10", "program": "our DFT code", "energy_above_hull_meV_per_atom": 48, "magnetic_order": "none"}, "notes_on_the_results": {"notes": ["Aligned by the mean electrostatic potential, HSE06's valence-band top lies 0.02 eV below r²SCAN+rVV10's, and its conduction-band bottom 0.09 eV above r²SCAN+rVV10's, whose gap is 0.36 eV with the supercell's settings. These values leave out spin–orbit coupling, which hardly changes the ground state's gap. Unless it is said below, a deep level stays put while those edges move, so its depth changes by that edge's shift.", "The level (0/−1) is shallow: no deeper state of its hole was found by a search that began in PBEsol, and a hydrogen-like model with a calculated band mass of 0.22 free-electron masses binds it by under 0.01 eV.", "At a charge of −1, it has 8 Ba at 3.57 to 3.60 Å and 6 Ag at 4.03 to 4.06 Å, where Sb had 8 Ba at 3.58 Å and 6 Ag at 4.13 Å.", "These energies put the crystal 48 meV per atom above its competing phases of other formulas, so it is taken as level with them, which narrows the chemical potentials' range or fixes them.", "With the Fermi level less than 0.05 eV below the conduction-band bottom its energy is below zero, so it would form until it had pushed the Fermi level back.", "The remaining notes are on the crystal's structure and ground state.", "In r²SCAN+rVV10, a gap as narrow as this crystal's is often half the real one, or less."]}, "run_times": {"this_property": ["Our DFT code, r²SCAN single point, 2 runs (4 atoms): 5 s (4×4×4 k-mesh) and 6 s (7×7×7 k-mesh) on 4 vCPUs (AMD EPYC).", "Our DFT code, r²SCAN single point with band energies, 4 runs (4 atoms, 6×6×6 k-mesh): from 5 s (bands at 7 k-points) to 8 s (bands at 49 k-points) on 4 vCPUs (AMD EPYC), summing to 26 s.", "Our DFT code, HSE06 single point with band energies (4 atoms, 5×5×5 k-mesh, bands at 5 k-points): 57 s on 16 vCPUs (AMD EPYC).", "Our DFT code, r²SCAN single point with band energies (4 atoms, 5×5×5 k-mesh, bands at 4 k-points): 5 s on 4 vCPUs (Intel Xeon).", "Our DFT code, r²SCAN DFPT Γ-point phonons, permittivity and Born charges with their ground state (4 atoms, 6×6×6 k-mesh, 9×9×9 k-mesh for the density and further k-points of its own for the field's response): 98 s on 4 vCPUs (Intel Xeon).", "pydefect, finite-size charge corrections, 7 runs: 2 to 3 s each on 4 vCPUs (AMD EPYC), summing to 16 s.", "Its runs, timed or not, include those on the perfect crystal, and any on an element, but not those behind its hull of competing phases."]}}